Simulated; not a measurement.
{"formula": "CaNiO3", "space_group": "P6_3mc", "property": "refractive index and optical absorption", "method": {"name": "r²SCAN+U by independent particles, moved to HSE06's gap, without excitons, local fields, phonons or spin–orbit coupling", "program": "dft", "known_error": "In our test on pyrite, in which so large a shift was set by d levels, this method put the edge of absorption over 1 eV too high."}, "notes": ["The onsets share the error of HSE06's gap. In our tests on eight compounds of Cr, Fe, Co or Ni without moments, HSE06's gap was always wider than the measured one, by 0.5 to 2.3 eV, about as much as it lay above plain r²SCAN's.", "The remaining notes are on the crystal's structure and ground state.", "In a compound of low-spin Fe, Co or Ni without moments, the gap in r²SCAN+U can be too wide as well as too narrow."], "caution": "Some of these results are doubtful; see the notes after them.", "structure": {"cell": {"a": 5.205, "c": 4.783}, "sites": [["Ca", "2b", "1/3", "2/3", 0], ["Ni", "2a", 0, 0, 0.1341], ["O", "6c", 0.1569, 0.8431, 0.3802]], "relaxed_in": "r²SCAN+U (U = 2.4 eV on Ni)", "starting_structure": "a calculated one from the Materials Project"}, "values": {"refractive_index_at_long_wavelengths": 2.41, "electronic_permittivity": 5.8, "refractive_index_at_589_nm": 2.59, "refractive_index_at_589_nm_by_polarisation": {"across c": 2.48, "along c": 2.8}, "birefringence_at_long_wavelengths": 0.267, "birefringence_at_589_nm": 0.315, "abbe_number": 9.4, "onset_of_direct_absorption_at_1_per_μm_eV": 3.47, "onset_above_band_gap_eV": 0.53, "onset_of_direct_absorption_at_10_per_μm_eV": 3.67, "direct_absorption_at_589_nm_per_μm": 0, "efficiency_of_an_ideal_solar_cell_0.5_μm_thick_by_direct_absorption_percent": 1.4}, "ground_state": {"method": "r²SCAN+U", "program": "dft", "energy_above_hull_meV_per_atom": 66, "magnetic_order": "none"}, "notes_on_the_results": {"notes": ["The shift to HSE06's gap, of 1.26 eV, is probably set by d or f levels. It would then be false for the other transitions, and this spectrum far from the real one.", "Every transition is moved up by 1.26 eV, which makes the least direct gap 3.20 eV, as in HSE06. The band gap in HSE06 is 2.94 eV, and without phonons nothing is absorbed between the two.", "The transition across r²SCAN+U's least direct gap, at Γ, is forbidden or nearly so: its Kane energy 2|p|²/m is under 0.01 eV. The first transition at that point whose mean Kane energy is 1 eV or more lies 1.33 eV higher.", "The polarisations' onsets lie close together: their spread, from where one reaches 1 per μm to where all do, is 0.06 eV.", "Up to 10 eV, the mean ε₂, smoothed, has peaks of 16 at 4.0 eV, 8.2 at 5.4 eV and 3.6 at 9.2 eV.", "Sunlight (AM1.5G) offers 2.2 mA/cm² above the band gap of 2.94 eV, of which a film 500 nm thick on a mirror, with no reflection at its front, absorbs 0.6 by direct transitions. With only the radiative loss of a perfect absorber with that gap, a film's efficiency would be 1.4%.", "If this gap lies between the filled and the empty d levels of Ni, HSE06 may overstate it, since in pyrite it sets such levels over 1 eV farther apart than GW does (Zhang and Jiang, 2021, Front. Chem. 9, 747972). The onsets would then be too high, and the index too low.", "The remaining notes are on the crystal's structure and ground state.", "The crystal's relaxation moved far from the starting structure.", "Another structure of this formula, one from our own calculations in space group P6_322, lies 55 meV per atom below the crystal."]}, "run_times": {"this_property": ["HSE06 single point with band energies (10 atoms, 5×5×5 k-mesh, bands at 3 k-points): 44 s on 16 vCPUs (AMD EPYC).", "r²SCAN+U single point with independent-particle optics, 2 runs (10 atoms, 392 k-points): 20 s (1 k-point for the optics, 35 empty bands) and 5.0 min (47 empty bands) on 4 vCPUs (AMD EPYC).", "Together these used 33 vCPU-minutes."]}}